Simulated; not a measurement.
{"formula": "Fe3Zn", "space_group": "Cmmm", "property": "electric field gradients and quadrupole couplings", "method": {"name": "r²SCAN", "program": "dft", "known_error": "In our tests on 74 crystals, none a known magnet or with a U, 83 quadrupole couplings lay typically 10% from the measured ones, but small ones can be far off, and in four salts with nearly degenerate d orbitals Fe's Mössbauer splittings were mostly 1.6 to 3 times too large."}, "notes": ["The gradients are for atoms at rest. Vzz is the tensor's principal value of largest size. A coupling is the size of eQVzz/h, for the isotope's tabulated quadrupole moment Q (Stone, IAEA, INDC(NDS)-0833, 2021). A site's number counts its element's sites in the structure's order.", "The gradients are those of the magnetic state, whose order, uneven filling of the orbitals or slight distortion can give a site a gradient or an asymmetry that the structure's symmetry forbids. Where it makes a site's atoms differ, the largest is given. An NQR line leaves out the hyperfine field of that order, which would split it.", "The remaining notes are on the crystal's structure and ground state.", "r²SCAN puts the magnetic metals Cr, Fe and Co too low in energy beside many of their compounds, so one that has been made can seem unstable, most of all where that element is among its competing phases.", "r²SCAN can give a metal moments that are too large, or that the real one lacks, and can choose the wrong order."], "caution": "Some of these results are doubtful; see the notes after them.", "values": {"sites": {"Fe1": {"Vzz_1e21_V_per_m2": 0.75, "asymmetry": 0.16}, "Fe2": {"Vzz_1e21_V_per_m2": 4.22, "asymmetry": 0.23}, "Zn": {"Vzz_1e21_V_per_m2": 2.94, "asymmetry": 0.93, "Vzz_axis": "along a", "isotope": "67Zn", "quadrupole_coupling_size_MHz": 8.67, "highest_NQR_line_MHz": 2.32}}}, "structure": {"cell": {"a": 2.942, "b": 4.034, "c": 8.215}, "sites": [["Fe", "2a", 0, 0, 0], ["Fe", "4l", 0, 0.5, 0.2437], ["Zn", "2d", 0, 0, 0.5]], "relaxed_in": "r²SCAN", "starting_structure": "a calculated one from the Materials Project"}, "ground_state": {"method": "r²SCAN", "program": "dft", "energy_above_hull_meV_per_atom": 10, "magnetic_order": "antiferromagnetic", "kind_of_order_is_decided_in_this_method": false}, "notes_on_the_results": {"notes": ["At Fe1 and Fe2, a coarser mesh of k-points may change the gradient by up to a quarter, or by 0.04 × 10²¹ V/m² where it is small.", "Where the asymmetry is near 1, Vzz's sign and axis say little.", "The remaining notes are on the crystal's structure and ground state.", "The magnetic order is undecided, since the lowest states are too close to rank with confidence."]}, "run_times": {"this_property": ["r²SCAN single point with electric field gradients, 2 runs (8 atoms, spin-polarised): 36 s (2,028 k-points) and 64 s (4,624 k-points) on 16 vCPUs (AMD EPYC)."]}}